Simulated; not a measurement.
{"formula": "W3Se4S2", "space_group": "P-6m2", "property": "point defect", "of": {"defect": "Se on W's site", "site": ["W", "2h", "1/3", "2/3", 0.3197]}, "method": {"name": "r²SCAN+rVV10 supercell at one k-point, searched from several starting structures in PBEsol, corrected for its size, and set against HSE06's band edges", "program": "VASP 6.6.1, with our DFT code for the band edges and the permittivity, and pydefect 0.10.1 for the correction"}, "notes": ["Charges from +2 to −2 were calculated, in a supercell of 81 atoms whose images lie 9.8 Å apart. There, at one mean-value k-point, away from Γ, VASP relaxed 20 defect structures with PBEsol, and then, with r²SCAN+rVV10, the best at each charge that the defect held. A relaxation stops, often at its first step in the second functional, once it is predicted to gain under 4 meV more in the first or 8 meV in the second, and that gain is counted. One that runs out of steps may have up to 50 meV left. The size correction (after Kumagai and Oba) uses a static permittivity of 5.3 to 13.9 by axis. Of two sites it is on the one that is lowest at a charge of +2, by 0.60 eV in PBEsol. Its other charges were started only there, and on another site its levels may differ.", "The remaining notes are on the crystal's structure and ground state.", "With spin–orbit coupling a gap in r²SCAN+rVV10 is usually too narrow, so it needn't be nearer the real one than the gap without."], "caution": "Some of these results are doubtful; see the notes after them.", "values": {"host_band_gap_eV": 1.07, "stable_charges": [0, -1], "further_charges_may_be_stable": true, "transition_levels": [{"charges": "0/-1", "above_valence_band_eV": 1.0, "below_conduction_band_eV": 0.07}], "formation_energy_with_fermi_level_at_valence_band_top_eV": {"0": 3.42, "-1": 4.42, "-2": 5.61}, "formation_energy_with_fermi_level_in_mid_gap_eV": 3.42, "growth_for_these_energies": {"favours_the_defect": "most", "chemical_potentials_from_elements_at_0_K_eV": {"Se": 0.0, "W": -1.84}, "in_equilibrium_with": ["the phases into which the crystal would decompose, in its place", "elemental Se", "solid WSe₂ from the Materials Project"]}, "opposite_growth": {"chemical_potentials_from_elements_at_0_K_eV": {"Se": -0.92, "W": 0.0}, "in_equilibrium_with": ["the phases into which the crystal would decompose, in its place", "elemental W", "solid WSe₂ from the Materials Project"], "adds_to_formation_energy_eV": 2.76}, "unpaired_electrons": {"0": 0, "-1": 1}}, "structure": {"cell": {"a": 3.253, "c": 20.001}, "sites": [["W", "1a", 0, 0, 0], ["W", "2h", "1/3", "2/3", 0.3197], ["Se", "2g", 0, 0, 0.2356], ["Se", "2g", 0, 0, 0.4038], ["S", "2h", "1/3", "2/3", 0.0768]], "relaxed_in": "r²SCAN+rVV10", "starting_structure": "a calculated one from the Alexandria database"}, "ground_state": {"method": "r²SCAN+rVV10", "program": "our DFT code", "energy_above_hull_meV_per_atom": 21, "magnetic_order": "none"}, "notes_on_the_results": {"notes": ["The perfect crystal gains by a distortion that a defect or a carrier set off in another calculation, so it is probably unstable at 0 K, and these numbers are for the undistorted form.", "Aligned by the mean electrostatic potential, HSE06's valence-band top lies 0.21 eV below r²SCAN+rVV10's, and its conduction-band bottom 0.10 eV above r²SCAN+rVV10's, whose gap is 0.77 eV with the supercell's settings. These values leave out spin–orbit coupling, which narrows the ground state's gap by 0.14 eV. Unless it is said below, a deep level stays put while those edges move, so its depth changes by that edge's shift.", "At a charge of 0, it has 5 Se at 2.52 to 3.04 Å and 2 W at 2.74 Å, where W had 6 Se at 2.52 Å (of which 1 Se is now 3.08 Å away), and lies 0.7 Å off the site. At a charge of −1, with one unpaired electron and 69% of the atoms' spin on two W, it has 5 Se at 2.51 to 3.05 Å and 2 W at 2.76 Å, where W had 6 Se at 2.52 Å (of which 1 Se is now 3.08 Å away), and lies 0.7 Å off the site.", "These energies put the crystal 21 meV per atom above its competing phases of other formulas, which is within the functional's error, so it is taken as level with them, which narrows the chemical potentials' range or fixes them.", "Not every starting structure settled in the search for a distortion that traps an electron at a charge of +2, so a lower state at a charge of +1 may have been missed.", "These further numbers aren't settled. A state at a charge of +2 isn't counted, since a carrier is too loosely held for this method to be trusted on its energy. If it is counted, then by r²SCAN+rVV10's own states, at +2, +1, 0, −1 and −2, (+2/0) lies 0.14 eV above the valence-band top. A carrier in a wide orbital is counted from its band edge there, and moves with it from r²SCAN to HSE06. The energy of so spread a hole depends on the cell. At its one k-point, the perfect crystal's highest filled level lies 0.22 eV below the valence-band top.", "A separate search, for the crystal's doping limits, found this defect lower, with a formation energy at the valence-band top of 3.14 eV at a charge of +2, though perhaps on another site. So a stable charge or a level may be missing or wrong here. By a count of its electrons it could be a donor, but no run at a positive charge gave a state that is counted. r²SCAN's valence band lies above HSE06's, and may cover a donor level. So any level near that band may be wrong, and a positive charge may be stable.", "At a charge of −2, where it isn't stable, the last carriers may be the band's own, which only so small a cell holds near the defect. The level (0/−1) lies inside r²SCAN's own conduction band, and would leave the gap if it moved with that edge to HSE06's. The level (0/−1) lies so near the conduction-band bottom that the charge −1 may not be stable. Only the nearest neighbours are listed, so longer bonds may be left out.", "The remaining notes are on the crystal's structure and ground state.", "At its size, the gap in r²SCAN+rVV10 is typically 20 to 40% too narrow, by our tests, and can be under half the real one."], "on_the_method": {"known_error": "This sort of defect wasn't checked systematically, but donors' levels deeper than 0.1 eV were 0.4 eV from measured ones on average, and anion vacancies' 0.6 eV; formation energies were 0.5 eV off for Schottky and Frenkel pairs, nearly all in halides, and a like calculation of neutral oxygen vacancies was 0.8 eV off."}}, "run_times": {"this_property": ["Our DFT code, r²SCAN single point, 2 runs (9 atoms): 12 s (98 k-points) and 19 s (288 k-points) on 4 vCPUs (AMD EPYC).", "Our DFT code, r²SCAN single point with band energies, 3 runs (9 atoms, 200 k-points): from 18 s (bands at 6 k-points) to 24 s (bands at 79 k-points) on 4 vCPUs (AMD EPYC), summing to 65 s.", "Our DFT code, HSE06 single point with band energies (9 atoms, 128 k-points, bands at 3 k-points): 1.8 min on 16 vCPUs (Intel Xeon).", "Our DFT code, HSE06 single point (9 atoms, 128 k-points): 55 s on 16 vCPUs (Intel Xeon).", "Our DFT code, r²SCAN single point with band energies (9 atoms, 162 k-points, bands at 4 k-points): 13 s on 4 vCPUs (Intel Xeon).", "Our DFT code, r²SCAN DFPT Γ-point phonons, permittivity and Born charges with their ground state (9 atoms, 200 k-points, further k-points of its own for the field's response): 65 s on 16 vCPUs (Intel Xeon).", "pydefect, finite-size charge corrections, 19 runs: 2 to 5 s each on 4 vCPUs, summing to 54 s.", "Its runs, timed or not, include those on the perfect crystal, and any on an element, but not those behind its hull of competing phases."]}}